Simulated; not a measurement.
{"formula": "LaTc3O12", "space_group": "R3c", "property": "effective masses", "method": {"name": "r²SCAN without spin–orbit coupling or phonons, as the bare bands' conductivity masses, averaged over each edge's carriers at 300 K", "program": "The DFT code and BoltzTraP2 26.3.1"}, "notes": ["A carrier's mass is the harmonic mean over directions.", "The distance to the next band is the least at one k-point, among the states within 0.1 eV of the edge.", "A density-of-states mass gives the effective density of states at 300 K, and can lie under the conductivity mass where a band isn't parabolic.", "Values are capped at 50 mₑ. A heavier mass is only rough, and the interpolation's noise can make it far too light.", "The remaining notes are on the crystal's structure and ground state.", "The gap in r²SCAN is typically 20 to 30% too narrow, by our tests."], "caution": "Some of these results are doubtful; see the notes after them.", "structure": {"cell": {"a": 8.827, "c": 27.96}, "sites": [["La", "6a", 0, 0, 0], ["Tc", "18b", 0.0085, 0.3644, 0.2728], ["O", "18b", 0.008, 0.4703, 0.3245], ["O", "18b", 0.0745, 0.2288, 0.5595], ["O", "18b", 0.0808, 0.5278, 0.9482], ["O", "18b", 0.1078, 0.2287, 0.9307]], "relaxed_in": "r²SCAN", "starting_structure": "a calculated one from the Alexandria database"}, "values": {"electron_mass_mₑ": 9.0, "electron_masses_by_direction_mₑ": {"in the ab plane": 10, "along c": 7.5}, "electron_density_of_states_mass_mₑ": 6.2, "effective_density_of_conduction_states_at_300_K_per_cm3": 3.9e+20, "conduction_bottom_at": "Γ", "distance_to_the_next_conduction_band_eV": 0.0, "hole_mass_mₑ": 24, "hole_masses_by_direction_mₑ": {"in the ab plane": 19, "along c": "over 50"}, "hole_density_of_states_mass_mₑ": 22, "effective_density_of_valence_states_at_300_K_per_cm3": 2.5e+21, "valence_top_at": "Γ", "distance_to_the_next_valence_band_eV": 0.0}, "ground_state": {"method": "r²SCAN", "program": "dft", "energy_above_hull_meV_per_atom": 0, "magnetic_order": "none"}, "notes_on_the_results": {"notes": ["Holes, whose edge lies at Γ: 19.2 mₑ in the ab plane and 50 along c, with a harmonic mean of 24.2. Their density-of-states mass, with all bands and valleys, is 21.7 mₑ. Two bands meet at the edge, to within 5 meV.", "A check of the slopes at some points suggests that the interpolation makes the electrons about 9% too heavy."], "on_the_method": {"known_error": "We have no test on bands as narrow as its electrons' and holes', whose masses depend strongly on the functional, and whose real carriers often hop as small polarons."}}, "run_times": {"this_property": ["r²SCAN single point with band energies, 4 runs (32 atoms, 16 k-points): from 16 s (bands at 16 k-points) to 6.0 min (bands at 320 k-points) on 16 vCPUs (Intel Xeon), summing to 12 min.", "r²SCAN single point with band energies (32 atoms, 16 k-points, bands at 1 k-point): 20 s on 4 vCPUs (Intel Xeon).", "BoltzTraP2, band interpolation and Boltzmann transport (32 atoms, 30 bands, 56 irreducible k-points): 7 s on 4 vCPUs (Intel Xeon).", "Together these used 3.1 vCPU-hours."]}}